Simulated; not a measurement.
{"formula": "RuNbO4", "space_group": "I4_1md", "property": "pair of antisites", "of": {"defect": "Nb and Ru on each other's sites", "charge": 0}, "method": {"name": "r²SCAN supercell, relaxed in a fixed cell", "program": "dft", "known_error": "It wasn't checked against measurement; in our tests larger cells changed it by up to 0.52 eV, and may change it by more where the two atoms aren't neighbours or leave their sites."}, "notes": ["Two nearby atoms of unlike elements, from among Nb and Ru, were exchanged in a ferromagnetic supercell of 72 atoms that repeats every 9.6 Å, and all atoms were relaxed in the fixed cell.", "The remaining notes are on the crystal's structure and ground state.", "Without a U, r²SCAN can turn an insulating oxide or halide with moments into a metal.", "r²SCAN can give a metal moments that are too large, or that the real one lacks, and can choose the wrong order."], "caution": "Some of these results are doubtful; see the notes after them.", "structure": {"cell": {"a": 6.793, "c": 5.811}, "sites": [["Ru", "4a", 0, 0, 0], ["Nb", "4a", 0, 0, 0.4724], ["O", "8b", 0, 0.2008, 0.7389], ["O", "8b", 0, 0.2126, 0.2523]], "relaxed_in": "r²SCAN", "starting_structure": "a calculated one from the Alexandria database"}, "values": {"energy_to_exchange_two_nearby_atoms_eV": -0.1}, "ground_state": {"method": "r²SCAN", "program": "dft", "energy_above_hull_meV_per_atom": 18, "magnetic_order": "ferromagnetic"}, "notes_on_the_results": {"notes": ["The cheapest pair is Nb–Ru (2.75 Å), whose exchange takes −0.10 eV. Since that is below zero, the crystal is lower with some atoms exchanged than in this order.", "The mean distance to the atoms that were nearest to each site goes from 2.01 to 2.02 Å with Ru on Nb's site (6 O) and from 2.02 to 2.01 Å with Nb on Ru's site (6 O).", "The exchanged atoms' moments: Ru +0.7 μB, against +0.6 on its own site. Each is counted in a sphere whose size follows the atom's shortest bond, so part of a change can come from that.", "The swap is set against the supercell relaxed without it, which lies 0.02 eV under the undistorted crystal. A learned potential (PET-OMat) gave DFT its first guesses. It also pushed the atoms around this pair to look for other minima, and the lowest that it reached in that way led DFT to the form that counts. Also relaxed: Nb–Ru (3.07 Å), 0.13 eV higher; Nb–Ru (2.75 Å) from its first guess, 0.24 eV higher. Part of that comparison is only on the relaxation's coarser k-points.", "The remaining notes are on the crystal's structure and ground state.", "The ground state leaves out spin–orbit coupling, which is strong on Ru, and can change or remove the moments, and with them the order and any gap."]}, "run_times": {"this_property": ["The learned potential PET-OMat, relaxations of a supercell with an antisite pair (72 atoms, 2 defect positions): 39 s on 16 vCPUs (AMD EPYC).", "r²SCAN relaxation in a fixed cell, 4 runs (72 atoms, 3×3×3 k-mesh, spin-polarised): from 2.0 min (7 steps) to 2.5 min (6 steps) on 16 vCPUs (AMD EPYC), summing to 9.1 min.", "r²SCAN single point, 12 runs (72 atoms, spin-polarised): from 61 s (3×3×3 k-mesh) to 10 min (180 k-points) on 16 vCPUs (AMD EPYC), summing to 38 min.", "r²SCAN single point, 2 runs (12 atoms, spin-polarised): 19 s (162 k-points) and 51 s (1,080 k-points) on 4 vCPUs.", "Together these used 13 vCPU-hours.", "Its runs, timed or not, include those on the perfect crystal."]}}